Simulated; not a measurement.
{"formula": "Rb3Sr2USe6", "space_group": "C2/m", "property": "effective masses", "method": {"name": "r²SCAN+rVV10 without spin–orbit coupling or phonons, as the bare bands' conductivity masses, averaged over each edge's carriers at 300 K", "program": "The DFT code and BoltzTraP2 26.3.1"}, "notes": ["A carrier's mass is the harmonic mean over directions.", "The distance to the next band is the least at one k-point, among the states within 0.1 eV of the edge.", "The moments are held in their order, which a real crystal may have lost at 300 K. Another order, even of nearly the same energy, can halve or double a heavy mass.", "Values are capped at 50 mₑ. A heavier mass is only rough, and the interpolation's noise can make it far too light.", "In reality an actinide's 5f bands are much changed by spin–orbit coupling and by correlation, which are left out, so the figures for any edge that is made of them are only a rough guide.", "The remaining notes are on the crystal's structure and ground state.", "A partly filled 5f shell has several states in r²SCAN, and a calculation can end in one that is up to 0.1 eV per atom above the lowest, with another gap and another ranking of the magnetic orders.", "The ground state's moments on uranium are the spins alone, without the orbital moments that spin–orbit coupling brings. The real moments on uranium, and their order, may be quite different, or they may vanish.", "r²SCAN puts the filled 5f levels of uranium too high and the empty ones too low, so the real gap may be much wider than r²SCAN's.", "With spin–orbit coupling a gap in r²SCAN+rVV10 is usually too narrow, so it needn't be nearer the real one than the gap without.", "r²SCAN+rVV10 can choose the wrong magnetic order, or give one to a crystal that really has none."], "caution": "Some of these results are doubtful; see the notes after them.", "structure": {"cell": {"a": 7.615, "b": 13.169, "c": 8.246, "beta": 107.94}, "sites": [["Rb", "2a", 0, 0, 0], ["Rb", "4g", 0, 0.3257, 0], ["Sr", "4h", 0, 0.1659, 0.5], ["U", "2d", 0, 0.5, 0.5], ["Se", "4i", 0.2683, 0, 0.704], ["Se", "8j", 0.2181, 0.349, 0.7016]], "relaxed_in": "r²SCAN+rVV10", "starting_structure": "a calculated one from the Alexandria database"}, "values": {"electron_mass_mₑ": 5.7, "electron_masses_by_direction_mₑ": {"at 8° from a": 2.8, "at 8° from the normal to the ab plane": 8.2, "along b": 23}, "electron_density_of_states_mass_mₑ": 5.3, "effective_density_of_conduction_states_at_300_K_per_cm3": 3.1e+20, "distance_to_the_next_conduction_band_of_its_spin_eV": 0.0, "hole_mass_mₑ": "over 50", "hole_masses_by_direction_mₑ": {"along b": "over 50", "at 2° from a": "over 50", "at 2° from the normal to the ab plane": "over 50"}, "hole_density_of_states_mass_mₑ": 21, "effective_density_of_valence_states_at_300_K_per_cm3": 2.4e+21, "distance_to_the_next_valence_band_of_its_spin_eV": 0.19}, "ground_state": {"method": "r²SCAN+rVV10", "program": "dft", "energy_above_hull_meV_per_atom": 0, "magnetic_order": "antiferromagnetic"}, "notes_on_the_results": {"notes": ["Holes: 3400 mₑ along b, 5900 at 2° from a and 15000 at 2° from the normal to the ab plane, with a harmonic mean of 5700. Their density-of-states mass, with all bands and valleys, is 20.7 mₑ. At the edge's own wavevector, the next band of its spin lies 0.31 eV lower. Among the states within 0.1 eV of the edge, that vertical distance falls to about 0.19 eV.", "HSE06 puts a band edge in another valley, so the masses may differ from these.", "The magnetic cell is twice as large as the crystal's primitive cell. That folds the bands, so the next band can be the same one, brought from another wavevector.", "The remaining notes are on the crystal's structure and ground state.", "The spins lie 7.6 Å or more apart and hardly couple, so they would be paramagnetic at all but the lowest temperatures.", "The ground state's band edges weren't searched for again with spin–orbit coupling, so its gap with that may be too wide."], "on_the_method": {"known_error": "We have no test on magnets or on bands as narrow as its electrons' and holes', whose masses depend strongly on the functional, and whose real carriers often hop as small polarons."}}, "run_times": {"this_property": ["r²SCAN+rVV10 single point with band energies, 6 runs (24 atoms, 48 k-points, spin-polarised): from 37 s (bands at 32 k-points) to 11 min (bands at 320 k-points) on 16 vCPUs, summing to 23 min.", "BoltzTraP2, band interpolation and Boltzmann transport (24 atoms, 24 bands, 281 irreducible k-points): 8 s on 4 vCPUs (AMD EPYC).", "Together these used 6.2 vCPU-hours."]}}